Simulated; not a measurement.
{"formula": "BaIn2O4", "space_group": "P2_1/c", "property": "relaxed structure and ground state", "method": {"name": "BLYP", "program": "dft", "in_general": "The crystal is relaxed with density functional theory in a plane-wave PAW code, using BLYP, a GGA functional, with spin. DFT starts from a learned potential's guess (PET-MAD or PET-OMat) where that lies near the starting structure, and from the starting structure too where the guess goes far. A few collinear magnetic orders are tried wherever a moment survives, and the relaxation keeps the starting symmetry unless such an order lowers it. All this is at 0 K, for perfectly ordered crystals, without zero-point energy, spin–orbit coupling, a Hubbard U or long-range dispersion forces."}, "structure": {"cell": {"a": 10.693, "b": 5.992, "c": 14.884, "beta": 110.35}, "sites": [["Ba", "4e", 0.0777, 0.2463, 0.4409], ["Ba", "4e", 0.2462, 0.7411, 0.3109], ["In", "4e", 0.0802, 0.2433, 0.1866], ["In", "4e", 0.2743, 0.7518, 0.5727], ["In", "4e", 0.3785, 0.2484, 0.6968], ["In", "4e", 0.4419, 0.2481, 0.4507], ["O", "4e", 0.0079, 0.0287, 0.2721], ["O", "4e", 0.0921, 0.6879, 0.4472], ["O", "4e", 0.1861, 0.0494, 0.6126], ["O", "4e", 0.2166, 0.5122, 0.6589], ["O", "4e", 0.2873, 0.1997, 0.8189], ["O", "4e", 0.369, 0.5824, 0.9813], ["O", "4e", 0.4164, 0.0503, 0.0652], ["O", "4e", 0.4541, 0.5944, 0.1961]], "relaxed_in": "BLYP", "starting_structure": "a calculated one from the Materials Project", "before_relaxation": {"space_group": "P2_1/c", "cell": {"a": 10.577, "b": 5.93, "c": 14.674, "beta": 109.97}, "sites": [["Ba", "4e", 0.0797, 0.2437, 0.4388], ["Ba", "4e", 0.2447, 0.7424, 0.3093], ["In", "4e", 0.0822, 0.2426, 0.1863], ["In", "4e", 0.2733, 0.7492, 0.5704], ["In", "4e", 0.3788, 0.2457, 0.6939], ["In", "4e", 0.4443, 0.2461, 0.4468], ["O", "4e", 0.0093, 0.0172, 0.2682], ["O", "4e", 0.0907, 0.6934, 0.4469], ["O", "4e", 0.1883, 0.0432, 0.6146], ["O", "4e", 0.2167, 0.5073, 0.6556], ["O", "4e", 0.2835, 0.2016, 0.8177], ["O", "4e", 0.3674, 0.5788, 0.9798], ["O", "4e", 0.4186, 0.0523, 0.0652], ["O", "4e", 0.4602, 0.5962, 0.1917]]}}, "values": {"volume_Å3_per_atom": 15.97, "density_g_per_cm3": 6.4, "formation_energy_eV_per_atom": -1.888, "band_gap_eV": 1.16, "least_direct_gap_eV": 1.16, "magnetic_order": "none"}, "notes_on_the_results": {"notes": ["Relaxed BaIn₂O₄: space group P2_1/c, 56 atoms in the primitive cell, 15.97 Å³ per atom, 6.40 g/cm³", "Neighbours: Ba1 has 12 O at 2.65 to 3.66 Å [distorted BaO₁₂ cuboctahedron]. Ba2 has 9 O at 2.63 to 3.38 Å [1 more O at 3.62 Å]. In1 and In2 have 6 O at 2.13 to 2.42 Å [InO₆ octahedron, uneven bonds, angles 77 to 103°]. In3 has 6 O at 2.16 to 2.45 Å [InO₆ octahedron, uneven bonds, angles 77 to 107°]. In4 has 6 O (5 at 2.10 to 2.42 and 1 at 2.92 Å). O1 has 2 In at 2.13 and 2.14 Å (160° apart) and 4 Ba (3 at 2.70 to 2.96 and 1 at 3.43 Å). O2 has 2 In at 2.21 and 2.22 Å (161° apart) and 4 Ba at 2.65 to 3.35 Å. O3 has 3 In (1 at 2.19, 1 at 2.22 and 1 at 2.33 Å) and 3 Ba (1 at 2.68, 1 at 3.19 and 1 at 3.29 Å). O4 has 3 In (1 at 2.15, 1 at 2.25 and 1 at 2.27 Å) and 2 Ba at 2.63 and 3.31 Å. O5 has 3 In (1 at 2.10, 1 at 2.36 and 1 at 2.42 Å) and 3 Ba (1 at 2.67, 1 at 3.36 and 1 at 3.38 Å). O6 has 3 In (1 at 2.16, 1 at 2.20 and 1 at 2.23 Å) and 2 Ba at 2.64 and 3.56 Å. O7 has 4 In at 2.18 to 2.45 Å. O8 has 4 In (3 at 2.16 to 2.34 and 1 at 2.92 Å) and 1 Ba at 3.36 Å. The shortest In–In distance is 3.14 Å and Ba–In 3.50 Å.", "Formation energy: −1.888 eV per atom, from bcc Ba (space group Im-3m), tetragonal In (space group I4/mmm) and O₂ molecules.", "Magnetism: no moments survive from a start with parallel spins.", "Band gap (BLYP): 1.16 eV, direct, at Γ."]}, "run_times": {"this_calculation": ["The learned potential PET-MAD, first guess at the structure, which DFT may not use (56 atoms): 16 s on 4 vCPUs (Intel Xeon).", "BLYP single point, 2 runs (56 atoms): 14 s (12 k-points, spin-polarised) and 50 s (50 k-points) on 16 vCPUs.", "BLYP relaxation (56 atoms, 12 k-points, 7 steps): 21 s on 16 vCPUs (AMD EPYC).", "BLYP single point with band energies, 2 runs (56 atoms, 12 k-points): 19 s (bands at 21 k-points) and 37 s (bands at 57 k-points) on 16 vCPUs (AMD EPYC).", "Together these used 39 vCPU-minutes."]}}